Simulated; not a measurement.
{"formula": "Mg3RhGa3", "space_group": "C2/m", "property": "optical response and colour of a metal", "method": {"name": "r²SCAN", "program": "dft", "known_error": "In our tests on 21 metals, its reflectance near 633 nm missed the measured one by 4 percentage points in the median, but by 19 to 28 in copper, TiN and AuAl₂, and in an earlier test by 38 in VN."}, "notes": ["The spectrum is that of independent particles, without local fields or spin–orbit coupling. The free electrons' damping isn't calculated, but taken as 0.1 eV. The transitions between bands are smeared by 0.1 eV, and their lifetimes, which would smooth peaks and dips, are left out.", "A reflectance is a flat surface's at normal incidence, and the colour is that of its mirror reflection in daylight. They and ε are means over polarisations. The film is free-standing and has that mean ε, and the sunlight is AM1.5G. The sphere is far smaller than the wavelength, and a value for a range is a mean over photon energy.", "The lowest plasmon is taken as the first energy at which ε₁ rises through zero with an ε₂ under 2, or under 5 if that zero is sharp. The strongest peak of energy loss can lie far higher. Over 8 eV ε₁ often grazes zero, so the plasmon can be many eV wide, and another zero could have counted. Its energy hasn't been tested against measurement."], "structure": {"cell": {"a": 10.024, "b": 3.687, "c": 14.425, "beta": 106.69}, "sites": [["Mg", "4i", 0.0091, 0, 0.375], ["Mg", "4i", 0.1186, 0, 0.9216], ["Mg", "4i", 0.2513, 0, 0.2413], ["Rh", "4i", 0.2753, 0, 0.6224], ["Ga", "4i", 0.3566, 0, 0.4699], ["Ga", "4i", 0.3917, 0, 0.9238], ["Ga", "4i", 0.4765, 0, 0.7729]], "relaxed_in": "r²SCAN", "starting_structure": "a calculated one from the Alexandria database"}, "values": {"unscreened_plasma_energy_of_free_electrons_eV": 5.12, "least_unscreened_plasma_energy_over_polarisations_eV": 3.27, "polarisation_of_plasmon_and_onset": "in the direction in which the crystal conducts best", "lowest_plasmon_eV": 14.11, "interband_onset_eV": null, "reflectance_percent": {"450 nm": 64, "550 nm": 63, "633 nm": 66, "650 nm": 67}, "permittivity_at_633_nm": {"ε1": -8.4, "ε2": 18}, "interband_ε2": {"0.5 eV": 89, "0.75 eV": 59, "1 eV": 36, "1.25 eV": 28, "1.5 eV": 24, "2 eV": 18, "3 eV": 14, "5 eV": 4.8}, "plasmonic_quality_−ε1/ε2_at_633_nm": 0.46, "colour_CIELAB": {"L*": 84, "a*": 2, "b*": 0, "C*": 2}, "sunlight_absorbed_by_an_opaque_piece_percent": 31, "daylight_through_a_10_nm_film_percent": 22, "width_of_hyperbolic_range_eV": 0.0, "absorption_of_a_small_sphere_in_water_um2_per_um3": {"400 to 700 nm": 14, "700 to 1350 nm": 3.7}, "mean_interband_ε2_from_800_to_2500_nm": 43}, "ground_state": {"method": "r²SCAN", "program": "dft", "energy_above_hull_meV_per_atom": 55, "magnetic_order": "none"}, "notes_on_the_results": {"notes": ["The free electrons' plasma energy is 5.12 eV (6.7 along b, 4.8 nearly perpendicular to the ab plane and 3.3 at 5° from a). The plasmon is given for light polarised in the direction in which the crystal conducts best. With the transitions between bands, the lowest plasmon lies at 14.11 eV, where that polarisation's ε₁ rises through zero and ε₂, with the free electrons' part, is 0.47.", "For light polarised in the direction in which the crystal conducts best, the ε₂ of the transitions between bands is already over 1 at 0.3 eV, the lowest energy that is looked at, so no onset is given. A clear window, in which it stays under 1 just above the plasmon, is looked for only where the plasmon lies under 5 eV.", "At 633 nm, by axis, ε is −15 + 11i along b, −14 + 24i nearly perpendicular to the ab plane and 3.8 + 21i at 8° from a. Depending on the polarisation, the reflectance runs from 52 to 77%, a contrast of 25 points.", "The absorption of a small sphere of it in water has no strong, clear peak between 0.5 and 5 eV, but rises to 109 μm² per μm³ by 5 eV. The sphere's plasmon needs ε₁ near −3.5 and a small ε₂.", "From 1.46 eV to 2.36 eV, ε₁ is negative for one polarisation and positive for another, and that is the widest of several such stretches. But to count as hyperbolic it has to be larger in size than ε₂ in both, and no such range is 0.05 eV wide. Within that stretch it comes nearest at 2.04 eV, where ε is −13 + 10i along b and 5.2 + 22i at 7° from a."]}, "run_times": {"this_property": ["r²SCAN single point with independent-particle optics (14 atoms, 225 k-points, 174 bands, k·p interpolation between the k-points): 57 s on 16 vCPUs (AMD EPYC)."]}}